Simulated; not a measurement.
{"formula": "BaHfV2O8", "space_group": "P-3m1", "property": "spin–orbit splittings at the band edges", "method": {"name": "r²SCAN with spin–orbit coupling", "program": "dft", "known_error": "In our tests on 11 semiconductors with no atom heavier than tellurium, r²SCAN's split-off energies were typically 5% under the measured ones (in Carrier and Wei, arXiv:cond-mat/0403409), while its gaps are usually too narrow, and its spin splittings have had only one test against measurement (Sakano et al., arXiv:1205.3005)."}, "notes": ["The bands, and so the gap, were made self-consistent with spin–orbit coupling, with no atom moved.", "The crystal has an inversion, which with time reversal keeps every level twofold, so no band's spins are split.", "The remaining notes are on the crystal's structure and ground state.", "In our tests on thirteen oxides of pentavalent V, the gap in r²SCAN was from 13% narrower than the measured one to 30% wider, and more often wider."], "structure": {"cell": {"a": 5.615, "c": 7.291}, "sites": [["Ba", "1a", 0, 0, 0], ["Hf", "1b", 0, 0, 0.5], ["V", "2d", "1/3", "2/3", 0.2482], ["O", "2d", "1/3", "2/3", 0.0231], ["O", "6i", 0.1644, 0.8356, 0.3215]], "relaxed_in": "r²SCAN", "starting_structure": "a calculated one, made by putting other elements into a structure from the Materials Project or the Crystallography Open Database and relaxing it with the learned potential PET-OMat"}, "values": {"r²SCAN_gap_without_the_coupling_eV": 3.54, "r²SCAN_gap_with_the_coupling_eV": 3.5, "valence_top_at": "Γ", "conduction_bottom_at": "Γ", "valence_spin_splitting_meV": 0, "valence_spin_splitting_coefficient_α_eV_Å": 0, "conduction_spin_splitting_meV": 0, "conduction_spin_splitting_coefficient_α_eV_Å": 0}, "ground_state": {"method": "r²SCAN", "program": "dft", "energy_above_hull_meV_per_atom": 0, "magnetic_order": "none"}, "notes_on_the_results": {"notes": ["Without the coupling, neither edge is a threefold level that lies clear of the other bands, so no split-off energy is given."]}, "run_times": {"this_property": ["r²SCAN+SOC single point with band energies (12 atoms, 4×4×4 k-mesh, with a search for the band edges over many further k-points): 10 s on 16 vCPUs (AMD EPYC)."]}}